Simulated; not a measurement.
{"material": "amorphous SiO₂/largely crystalline HfO₂ with an oxide layer of 50% Ga and 50% Ta", "family": "dipole layers between amorphous silica and largely crystalline hafnia", "design": {"dopant": "Ta", "codopant": "Ga", "share": 50}, "added_cations_1e14_per_cm2": {"Ga": 3.63, "Ta": 3.63}, "method": "Learned potentials made this structure. NEP89 quenched the two films, and PET-MAD relaxed them, and then, with every mass set to 25 u, melted the middle of the stack at 5000 K, held it at 3200 K for 4.5 ps, cooled it to 1400 K in 9 ps and then to 100 K, and relaxed it. r²SCAN at 500 eV (PAW, Γ point, dipole correction) then relaxed it for up to 12 steps, towards 0.12 eV/Å. Atoms tagged 0 stayed where the potentials put them, and those tagged 2 moved as one body. The undoped stacks' and crystalline oxides' values were calculated beforehand in the DFT code, with the same PAW files. A threshold shift is the vacuum step of a blank, which is the same stack with a layer of HfO₂, less this stack's.", "check_against_measurements": "This method missed its check: for six elements, differences between mean shifts were 0.32 V off, where 0.25 was allowed and predicting no change gives 0.44. That supports a large change's direction, and not its size. The other quantities are unchecked. No measured shift was compared for Ga.", "limits": "There is no silicon channel, gate metal or fixed charge, and the layer was put at the interface by hand. The potentials have no explicit long-range electrostatics. PET-MAD's energies favour large dipoles more than r²SCAN's do, so it probably exaggerates differences between layers. The slab's free faces can set its gap. The melt's height is fixed by an assumed volume for each oxide, which the added thickness mostly repeats.", "note": "This is one small glass. Its step scatters from glass to glass by 0.6 to 1.2 V, depending on the layer, so only the mean of many is a prediction. A state's shares are as the DFT code divides it among the atoms, and another division would give other shares.", "zero_of_the_shifts": "The blank only adds HfO₂ to HfO₂, which should shift nothing, yet its vacuum step lies 0.26 ± 0.05 V from that of the stack with no layer, for an unknown cause. So the zero of these shifts is unsure by about that much, and those from the blank were mostly more negative than the measured ones.", "threshold_shift_of_all_cells_V": {"mean": 0.022, "standard_error": 0.058, "cells": 127, "mean_from_the_stack_with_no_layer": 0.29}, "r2SCAN": {"vacuum_step_hafnia_less_silica_eV": -2.439, "slab_gap_eV": 3.72, "highest_filled_state_shares": {"O": 0.96, "Si": 0.02, "Hf": 0.01, "Ta": 0.0, "Ga": 0.01}, "lowest_empty_state_shares": {"O": 0.34, "Si": 0.0, "Hf": 0.1, "Ta": 0.54, "Ga": 0.02}, "threshold_shift_V": 0.817, "largest_force_left_eV_per_angstrom": 0.173, "dopants": {"Ga": {"effective_coordination_number": 3.63, "oxygen_bond_angstrom": 1.832, "share_of_its_oxygens_on_Si": 0.33, "share_of_its_oxygens_on_Hf": 0.47}, "Ta": {"effective_coordination_number": 5.26, "oxygen_bond_angstrom": 1.961, "share_of_its_oxygens_on_Si": 0.05, "share_of_its_oxygens_on_Hf": 0.68}}, "Si_O_Si_bridges": 44, "oxygens_on_one_Si": 8, "O_O_bonds": 0}, "structure_from_the_learned_potentials": {"cell_angstrom": [10.5, 10.5, 29.0], "elements": "O Si O Si O O O Si Si Si Si O O O O O O O Si O O O O O O O O Si Si O O O Si Si Si Si O O O O O Si O Si Si O O Si O O O Si Si Si O O Si O O O O O O O O O O Si Si O O Si O O O O Hf O Hf O Hf O O O O O O O Hf O O O O Hf O Hf Hf Hf Hf Hf O O O O O O O O Hf Hf O O O O O O O O Hf Hf O O Hf O Hf O O Hf O Hf O Hf O O Hf O Hf O Hf Hf O Hf O O O Ta Ta O O O Ga Ga O Ga O Ga O O O O Ta O Ta O O O O O", "tags": "111000110111011110001100110111010010110011110001111000000001000001000001122112111111121221121221221122221211112111222112122222222112112122121122111111111111111111111111", "positions_angstrom": [[2.596, 6.505, 13.514], [1.389, 2.482, 11.699], [6.598, 2.424, 9.969], [8.991, 2.382, 6.315], [5.299, 9.043, 7.214], [9.316, 6.219, 5.229], [0.123, 1.433, 11.894], [9.078, 0.996, 11.569], [4.609, 7.704, 7.797], [3.982, 2.725, 13.422], [6.335, 1.817, 11.481], [2.063, 10.03, 10.214], [9.418, 9.768, 7.576], [9.247, 7.461, 11.955], [6.932, 5.667, 9.69], [5.262, 6.115, 11.744], [4.27, 5.097, 9.593], [3.86, 3.095, 8.102], [1.38, 1.75, 6.674], [6.755, 5.609, 5.221], [5.138, 2.561, 12.279], [4.949, 7.552, 9.413], [10.026, 8.776, 5.228], [5.055, 3.831, 5.962], [4.634, 6.395, 15.093], [8.794, 1.014, 9.934], [8.08, 2.36, 7.669], [5.419, 6.102, 10.136], [0.547, 4.95, 10.308], [0.972, 6.389, 10.883], [10.437, 7.407, 7.426], [8.887, 10.016, 12.183], [5.292, 5.45, 5.895], [2.692, 6.386, 6.246], [2.577, 0.828, 9.401], [8.342, 5.941, 8.855], [3.77, 8.643, 11.795], [9.605, 5.253, 9.601], [0.071, 2.704, 6.587], [8.96, 0.892, 5.61], [1.745, 4.348, 9.419], [2.394, 9.505, 11.723], [3.888, 1.602, 14.56], [0.149, 7.737, 11.205], [9.948, 10.167, 6.078], [8.339, 5.241, 7.414], [8.464, 3.611, 5.396], [7.556, 1.529, 8.981], [5.855, 0.3, 11.265], [1.122, 8.602, 12.135], [2.463, 1.984, 10.557], [4.161, 2.634, 6.58], [5.199, 0.071, 7.729], [8.218, 5.172, 5.795], [0.951, 0.298, 6.076], [2.693, 2.35, 5.908], [10.4, 7.28, 5.796], [2.547, 5.174, 7.339], [3.906, 0.121, 8.707], [10.35, 8.552, 9.82], [8.208, 7.57, 8.695], [5.4, 6.366, 7.262], [3.919, 6.022, 5.212], [6.625, 0.3, 8.436], [1.715, 1.569, 8.237], [2.45, 2.957, 12.868], [4.995, 1.237, 6.603], [9.597, 8.398, 8.426], [3.162, 4.442, 8.667], [3.12, 7.67, 7.14], [1.366, 6.71, 5.394], [8.378, 8.59, 12.772], [2.371, 4.308, 18.702], [1.934, 9.786, 23.784], [1.936, 6.288, 23.788], [4.937, 5.319, 17.947], [4.103, 4.693, 19.697], [1.933, 2.785, 23.785], [4.249, 8.083, 19.586], [6.84, 5.791, 16.53], [4.442, 0.938, 19.676], [4.513, 4.152, 14.112], [3.012, 6.411, 19.918], [0.24, 6.302, 20.126], [2.834, 8.048, 18.021], [4.34, 4.538, 21.775], [8.328, 9.704, 19.632], [9.589, 4.543, 21.774], [3.085, 8.036, 23.36], [8.084, 1.54, 18.527], [0.3, 8.064, 18.029], [9.593, 8.036, 21.775], [2.475, 0.176, 12.806], [3.082, 1.036, 23.357], [6.86, 1.038, 21.971], [1.613, 6.264, 18.38], [0.499, 9.786, 22.255], [5.75, 6.287, 22.259], [1.674, 9.728, 18.331], [9.463, 7.996, 19.58], [9.586, 1.042, 21.772], [1.614, 4.538, 21.97], [9.626, 9.79, 23.723], [9.624, 2.79, 23.724], [7.509, 4.323, 18.77], [9.627, 6.288, 23.73], [3.686, 3.485, 16.607], [0.376, 9.741, 20.09], [9.547, 7.784, 15.944], [9.338, 4.647, 19.664], [6.864, 4.539, 21.969], [3.445, 9.002, 15.113], [2.541, 0.652, 16.979], [5.552, 6.278, 20.094], [4.336, 1.037, 21.774], [7.187, 6.287, 23.788], [4.377, 9.788, 23.732], [5.795, 8.09, 18.191], [7.075, 9.859, 18.082], [8.331, 1.038, 23.356], [5.581, 9.743, 20.161], [4.377, 6.285, 23.728], [8.336, 8.037, 23.359], [1.619, 8.037, 21.969], [3.082, 4.535, 23.359], [7.183, 2.79, 23.786], [6.867, 8.036, 21.97], [5.746, 2.789, 22.258], [7.185, 9.786, 23.785], [9.591, 0.955, 19.662], [0.14, 0.66, 17.974], [5.747, 9.786, 22.26], [10.279, 2.83, 20.068], [8.236, 7.753, 17.738], [0.497, 2.788, 22.256], [8.684, 8.444, 14.346], [8.334, 4.538, 23.358], [1.611, 1.037, 21.968], [9.655, 1.197, 16.241], [0.499, 6.288, 22.259], [5.354, 2.88, 19.914], [2.478, 0.207, 14.791], [4.342, 8.043, 21.778], [4.373, 2.787, 23.727], [0.95, 8.221, 15.412], [6.804, 6.337, 18.318], [5.174, 4.704, 16.075], [2.75, 1.893, 19.239], [2.183, 5.972, 16.493], [9.717, 5.939, 15.5], [9.9, 4.343, 16.292], [5.444, 9.183, 11.809], [0.515, 0.607, 15.012], [6.685, 2.686, 18.166], [7.827, 1.879, 12.198], [4.32, 5.892, 13.253], [6.235, 3.239, 16.469], [8.857, 2.938, 15.9], [0.785, 2.988, 16.609], [10.286, 5.087, 17.987], [2.363, 2.604, 17.492], [8.306, 10.187, 16.557], [2.61, 7.295, 15.189], [5.67, 0.887, 18.063], [6.804, 8.34, 12.533], [8.178, 6.426, 19.809], [0.465, 3.812, 11.438], [3.108, 9.832, 19.721]]}, "structure_after_r2SCAN": {"cell_angstrom": [10.5, 10.5, 29.0], "elements": "O Si O Si O O O Si Si Si Si O O O O O O O Si O O O O O O O O Si Si O O O Si Si Si Si O O O O O Si O Si Si O O Si O O O Si Si Si O O Si O O O O O O O O O O Si Si O O Si O O O O Hf O Hf O Hf O O O O O O O Hf O O O O Hf O Hf Hf Hf Hf Hf O O O O O O O O Hf Hf O O O O O O O O Hf Hf O O Hf O Hf O O Hf O Hf O Hf O O Hf O Hf O Hf Hf O Hf O O O Ta Ta O O O Ga Ga O Ga O Ga O O O O Ta O Ta O O O O O", "tags": "111000110111011110001100110111010010110011110001111000000001000001000001122112111111121221121221221122221211112111222112122222222112112122121122111111111111111111111111", "positions_angstrom": [[2.681, 6.679, 13.455], [1.438, 2.541, 11.681], [6.61, 2.443, 9.936], [8.991, 2.382, 6.315], [5.299, 9.043, 7.214], [9.316, 6.219, 5.229], [0.17, 1.486, 11.857], [9.126, 1.059, 11.505], [4.609, 7.704, 7.797], [4.073, 2.886, 13.365], [6.377, 1.874, 11.457], [2.065, 10.076, 10.236], [9.418, 9.768, 7.576], [9.282, 7.509, 11.998], [6.933, 5.646, 9.662], [5.34, 6.224, 11.688], [4.265, 5.11, 9.6], [3.86, 3.095, 8.102], [1.38, 1.75, 6.674], [6.755, 5.609, 5.221], [5.214, 2.69, 12.225], [4.957, 7.569, 9.4], [10.026, 8.776, 5.228], [5.055, 3.831, 5.962], [4.808, 6.618, 14.936], [8.829, 1.064, 9.884], [8.08, 2.36, 7.669], [5.435, 6.12, 10.086], [0.559, 4.991, 10.314], [0.99, 6.424, 10.897], [10.437, 7.407, 7.426], [8.937, 10.064, 12.061], [5.292, 5.45, 5.895], [2.692, 6.386, 6.246], [2.591, 0.85, 9.396], [8.342, 5.941, 8.855], [3.811, 8.713, 11.788], [9.612, 5.282, 9.617], [0.071, 2.704, 6.587], [8.96, 0.892, 5.61], [1.746, 4.367, 9.426], [2.418, 9.552, 11.731], [4.029, 1.768, 14.51], [0.172, 7.779, 11.213], [9.948, 10.167, 6.078], [8.339, 5.241, 7.414], [8.464, 3.611, 5.396], [7.558, 1.533, 8.96], [5.863, 0.362, 11.304], [1.144, 8.652, 12.139], [2.511, 2.021, 10.545], [4.161, 2.634, 6.58], [5.199, 0.071, 7.729], [8.218, 5.172, 5.795], [0.951, 0.298, 6.076], [2.693, 2.35, 5.908], [10.4, 7.28, 5.796], [2.547, 5.174, 7.339], [3.906, 0.121, 8.707], [10.355, 8.562, 9.818], [8.208, 7.57, 8.695], [5.4, 6.366, 7.262], [3.919, 6.022, 5.212], [6.625, 0.3, 8.436], [1.715, 1.569, 8.237], [2.525, 3.043, 12.828], [4.995, 1.237, 6.603], [9.597, 8.398, 8.426], [3.162, 4.442, 8.667], [3.12, 7.67, 7.14], [1.366, 6.71, 5.394], [8.434, 8.691, 12.752], [2.478, 4.641, 18.556], [2.261, 10.115, 23.66], [2.262, 6.617, 23.664], [5.18, 5.456, 17.889], [4.27, 4.779, 19.577], [2.259, 3.115, 23.66], [4.527, 8.354, 19.498], [6.983, 6.095, 16.433], [4.938, 1.316, 19.553], [4.579, 4.332, 14.023], [3.335, 6.624, 19.797], [0.521, 6.637, 20.009], [3.082, 8.347, 18.02], [4.666, 4.868, 21.651], [8.653, 10.109, 19.445], [9.915, 4.873, 21.649], [3.412, 8.366, 23.236], [8.773, 2.207, 18.226], [0.532, 8.432, 17.919], [9.919, 8.365, 21.651], [2.514, 0.213, 12.837], [3.408, 1.366, 23.233], [7.186, 1.368, 21.847], [1.867, 6.588, 18.311], [0.826, 10.115, 22.131], [6.076, 6.617, 22.135], [1.995, 10.057, 18.269], [9.728, 8.317, 19.477], [9.912, 1.372, 21.648], [1.941, 4.868, 21.846], [9.952, 10.119, 23.599], [9.95, 3.12, 23.6], [7.771, 4.646, 18.596], [9.954, 6.617, 23.606], [3.848, 3.784, 16.472], [0.694, 10.067, 19.982], [9.826, 8.266, 15.883], [9.621, 4.934, 19.533], [7.19, 4.868, 21.845], [3.8, 9.204, 15.076], [2.927, 0.976, 17.002], [5.851, 6.577, 19.963], [4.662, 1.367, 21.65], [7.513, 6.617, 23.663], [4.703, 10.118, 23.608], [5.996, 8.338, 18.054], [7.348, 9.987, 17.947], [8.657, 1.368, 23.232], [5.955, 10.038, 19.998], [4.703, 6.615, 23.604], [8.662, 8.366, 23.234], [1.946, 8.366, 21.844], [3.408, 4.865, 23.234], [7.51, 3.119, 23.661], [7.193, 8.366, 21.846], [6.072, 3.118, 22.134], [7.512, 10.116, 23.661], [9.945, 1.325, 19.544], [0.635, 1.15, 17.96], [6.074, 10.116, 22.135], [10.69, 3.175, 20.01], [8.449, 8.058, 17.677], [0.823, 3.118, 22.131], [8.801, 8.733, 14.321], [8.66, 4.868, 23.234], [1.937, 1.366, 21.844], [9.937, 1.663, 16.272], [0.825, 6.618, 22.135], [5.805, 3.175, 19.973], [2.676, 0.347, 14.785], [4.668, 8.373, 21.653], [4.7, 3.117, 23.603], [1.267, 8.704, 15.317], [7.038, 6.562, 18.261], [5.367, 5.0, 15.965], [3.446, 2.606, 19.168], [2.42, 6.328, 16.411], [10.038, 6.424, 15.462], [10.166, 4.765, 16.125], [5.492, 9.227, 11.81], [0.767, 0.93, 15.11], [7.19, 3.013, 17.765], [7.879, 1.933, 12.15], [4.373, 6.017, 13.153], [6.45, 3.507, 16.174], [9.119, 3.357, 15.706], [1.008, 3.385, 16.518], [10.501, 5.444, 17.873], [2.578, 2.928, 17.408], [8.724, 10.47, 16.582], [2.823, 7.575, 15.068], [6.269, 1.278, 17.985], [6.857, 8.425, 12.571], [8.472, 6.708, 19.714], [0.495, 3.865, 11.458], [3.487, 10.276, 19.559]]}, "run_times": ["melt and quench of 2 cells with the learned potential PET-MAD, 64 runs (168 atoms): 1,980 to 5,431 s each on 4 vCPUs (AMD EPYC, Intel Xeon).", "r²SCAN relaxation, 128 runs (168 atoms): 87 to 1,129 s each on 16 vCPUs (AMD EPYC, Intel Xeon).", "HSE06 single point, 4 runs (168 atoms): 411 to 964 s each on 16 vCPUs (AMD EPYC, Intel Xeon)."]}